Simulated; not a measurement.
{"formula": "PtAu7Zn4", "space_group": "P-1", "property": "relaxed structure and formation energy", "method": {"name": "r²SCAN", "program": "dft", "known_error": "On alloys and other crystals with few anions or none in our tests, it missed measured formation enthalpies by 0.05 eV per atom and volumes by 1.5% on average. Its competing phases and elements may have used any of our builds. Put on one zero, their energies agreed within 0.13 meV per atom in nine of ten, but about one magnetic run in fifty ended in another state."}, "notes": ["A learned potential took the relaxation's first steps, and DFT finished it. No distortion of lower symmetry was looked for, except any that an order of spins or orbitals brings, so the crystal may be unstable against one.", "The values with spin–orbit coupling rest on a further run, with no atom moved. All the others leave it out.", "The hull is built from a list of measured and predicted phases of these elements, in the same method. Most of those were relaxed by a learned potential and then loosely by DFT, which in a few left the potential's cell as it was.", "In our tests the cohesive energies of 22 transition metals missed by 0.4 eV per atom on average, and a compound carries its elements' errors in proportion.", "The states at the Fermi level are averaged over about 0.1 eV.", "A label such as Au1 counts that element's sites, in the structure's order.", "The formation energy is relative to fcc Pt, fcc Au and hcp Zn.", "Our list of phases has no other structure of this formula, so none was compared."], "values": {"formation_energy_eV_per_atom": -0.185, "energy_above_hull_meV_per_atom": 59, "cohesive_energy_eV_per_atom": 3.15, "band_gap_eV": 0.0, "states_at_fermi_level_per_eV_per_atom": 0.3, "unenhanced_sommerfeld_coefficient_mJ_per_K2_per_mol_of_atoms": 0.7, "density_g_per_cm3": 14.84, "volume_Å3_per_atom": 17.12, "magnetic_order": "none", "formation_energy_with_spin_orbit_eV_per_atom": -0.185, "band_gap_with_spin_orbit_eV": 0.0, "states_at_fermi_level_with_spin_orbit_per_eV_per_atom": 0.3, "dimensions_of_bonding": 3, "is_polar": false, "nearest_neighbours_Å": {"Au–Zn": 2.58, "Pt–Zn": 2.59}, "neighbours": {"Pt": "4 Zn (2 at 2.59 and 2 at 2.64 Å) and 8 Au at 2.74 to 2.98 Å [cuboctahedron]", "Au1": "4 Zn (2 at 2.68 and 2 at 2.69 Å), 2 Pt at 2.74 Å and 4 Au (2 at 2.80 and 2 at 2.92 Å)", "Au2": "4 Zn (1 at 2.58, 2 at 2.69 and 1 at 2.77 Å), 1 Pt at 2.82 Å and 5 Au at 2.84 to 3.03 Å", "Au3": "5 Zn at 2.73 to 2.80 Å, 5 Au at 2.80 to 3.03 Å and 1 Pt at 2.98 Å", "Au4": "5 Zn (4 at 2.64 to 2.80 and 1 at 3.32 Å), 5 Au at 2.80 to 3.15 Å and 1 Pt at 2.88 Å", "Zn1": "8 Au (7 at 2.58 to 2.80 and 1 at 3.32 Å), 1 Pt at 2.59 Å and 2 Zn at 2.88 and 3.02 Å", "Zn2": "8 Au at 2.64 to 2.80 Å, 1 Pt at 2.64 Å and 1 Zn at 3.02 Å"}, "lowest_mixture_of_other_formulas": [{"formula": "Au3Zn", "space_group": "Cmce", "share_of_atoms": 0.5, "formation_energy_eV_per_atom": -0.149, "structure_is_from": "the Materials Project"}, {"formula": "Au5Zn3", "space_group": "Ibam", "share_of_atoms": 0.333, "formation_energy_eV_per_atom": -0.192, "structure_is_from": "the Materials Project"}, {"formula": "PtZn", "space_group": "P4/mmm", "share_of_atoms": 0.167, "formation_energy_eV_per_atom": -0.632, "structure_is_from": "the Materials Project"}], "energy_above_that_mixture_meV_per_atom": 59}, "structure": {"cell": {"a": 5.475, "b": 6.387, "c": 6.88, "alpha": 115.07, "beta": 95.96, "gamma": 104.07}, "sites": [["Pt", "1a", 0, 0, 0], ["Au", "1d", 0.5, 0, 0], ["Au", "2i", 0.121, 0.3042, 0.4606], ["Au", "2i", 0.267, 0.87, 0.3128], ["Au", "2i", 0.4202, 0.4532, 0.1948], ["Zn", "2i", 0.0961, 0.5892, 0.8534], ["Zn", "2i", 0.247, 0.1346, 0.7407]], "relaxed_in": "r²SCAN", "before_relaxation": {"source": "a calculated one from the Alexandria database", "space_group": "P-1", "cell": {"a": 5.562, "b": 6.482, "c": 6.974, "alpha": 115.98, "beta": 95.93, "gamma": 104}, "sites": [["Pt", "1a", 0, 0, 0], ["Au", "1d", 0.5, 0, 0], ["Au", "2i", 0.12, 0.305, 0.4613], ["Au", "2i", 0.2706, 0.8734, 0.3151], ["Au", "2i", 0.4197, 0.4546, 0.1984], ["Zn", "2i", 0.0965, 0.5892, 0.8575], ["Zn", "2i", 0.2456, 0.137, 0.7442]]}}, "notes_on_the_results": {"notes": ["No lower state came from starting with parallel spins."]}, "run_times": {"relaxation_and_ground_state": ["The learned potential PET-MAD, first guess at the structure, which DFT may not use (12 atoms): 10 s on 4 vCPUs (Intel Xeon).", "r²SCAN single point (12 atoms, 48 k-points, spin-polarised): 33 s on 4 vCPUs (Intel Xeon).", "r²SCAN single point, 4 runs (12 atoms): from 7 s (175 k-points, light settings) to 32 s (441 k-points) on 16 vCPUs (Intel Xeon), summing to 75 s.", "r²SCAN relaxation, 2 runs (12 atoms): 31 s (210 k-points, 7 steps) and 70 s (441 k-points, 6 steps) on 16 vCPUs (Intel Xeon).", "r²SCAN single point with band energies (12 atoms, 240 k-points, bands at 574 k-points): 35 s on 16 vCPUs (Intel Xeon).", "r²SCAN single point with density of states (12 atoms, 96 k-points, 768-point k-mesh for the density of states): 28 s on 16 vCPUs (Intel Xeon).", "r²SCAN+SOC single point with density of states (12 atoms, 96 k-points, 768-point k-mesh for the density of states): 70 s on 16 vCPUs (Intel Xeon).", "Together these used 85 vCPU-minutes."]}}